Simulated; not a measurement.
{"formula": "Zr2Mn3Ni4", "space_group": "C2/m", "property": "orbital make-up of the electronic states", "method": {"name": "r²SCAN, with Löwdin's projections of the states", "program": "our DFT code", "known_error": "In our tests on 61 crystals, our DFT code and VASP agreed within 0.05 eV on a centre and 1 point on a share nine times in ten, but another choice of orbitals often changes a share by 10 to 60% of itself, and typically moves a centre by 0.1 eV, or by 0.3 for an early metal's d and 0.7 for a metal's p."}, "notes": ["Our DFT code projects the states on free atoms' orbitals, made orthogonal by Löwdin's method, and our own script averages over energy, so counts and shares are approximate.", "A shell's centre is the mean energy of the middle 80% of its filled states, over all its element's atoms, and its marks are the means around their 10% and 90% points. Its count includes its share of the bonds, so a formally empty shell has one too.", "Energies are from the Fermi level, and states are counted down to −12 eV, or −17 for Zr 4d. A shell may have gaps between its marks, so its centre is a mean and needn't be a level. Weight in a distant band can pull a mark far out, and the centre too.", "Densities of states are of both spins, and are converged to about 5%, except beside narrow peaks and in dips. Those at the Fermi level are averaged over about 0.1 eV, so beside a steep edge they take in its tail.", "The rest of the states lies in shells that aren't named, such as most elements' outer s, or in no orbital, as between the atoms. Most metals' empty p shells aren't projected on, so their neighbours' counts and shares take in part of that weight.", "The remaining notes are on the crystal's structure and ground state.", "A non-collinear magnetic order, of which none was calculated, may be lower.", "r²SCAN can give a metal moments that are too large, or that the real one lacks, and can choose the wrong order.", "r²SCAN's large moments on Mn made several metals' volumes over 5% too large in our tests."], "caution": "The crystal's structure or ground state is in some doubt; see the notes after the results.", "values": {"filled_shells": {"Zr 4d": {"electrons_per_atom": 3.2, "centre_eV": -2.39, "lower_mark_eV": -4.6, "upper_mark_eV": -0.4}, "Mn 3d": {"electrons_per_atom": 5.7, "centre_eV": -3.12, "lower_mark_eV": -4.6, "upper_mark_eV": -1.0}, "Ni 3d": {"electrons_per_atom": 8.8, "centre_eV": -2.05, "lower_mark_eV": -3.4, "upper_mark_eV": -0.9}}, "states_at_the_fermi_level_per_eV_per_atom": 0.7, "mean_states_per_eV_per_atom_in_ranges_from_the_fermi_level": {"−1.5 to 0 eV": 1.27, "−0.3 to 0 eV": 0.73, "0 to 0.3 eV": 0.64, "0 to 1.5 eV": 0.85}, "shares_at_the_fermi_level_percent": {"Ni 3d": 28, "Zr 4d": 27, "Mn 3d": 27, "the rest": 17}, "states_at_the_fermi_level_per_eV_per_atom_of_its_element": {"Zr 4d": 0.86, "Mn 3d": 0.57, "Ni 3d": 0.44}}, "structure": {"cell": {"a": 4.798, "b": 8.566, "c": 6.395, "beta": 108.03}, "sites": [["Zr", "4i", 0.3728, 0, 0.7123], ["Mn", "2a", 0, 0, 0], ["Mn", "4e", 0.25, 0.25, 0], ["Ni", "8j", 0.137, 0.1673, 0.3425]], "relaxed_in": "r²SCAN", "starting_structure": "a calculated one, made by putting other elements into a structure from the Materials Project or the Crystallography Open Database and relaxing it with the learned potential PET-OMat"}, "ground_state": {"method": "r²SCAN", "program": "our DFT code", "energy_above_hull_meV_per_atom": 71, "magnetic_order": "antiferromagnetic", "kind_of_order_is_decided_in_this_method": false}, "notes_on_the_results": {"notes": ["Within 1.5 eV of the Fermi level the density of states, per eV and atom and averaged over about 0.1 eV, is highest (2.32) at −1.45 eV. Within 1.5 eV of the Fermi level it is lowest (0.61) at +0.25 eV.", "The remaining notes are on the crystal's structure and ground state.", "The magnetic order is undecided, since the lowest states are too close to rank with confidence.", "In its magnetic order, a distortion shifts atoms by up to 0.09 Å, which is averaged out in the structure that is given."]}, "run_times": {"this_property": ["Our DFT code, r²SCAN single point with density of states (18 atoms, 200 k-points, 1,400-point k-mesh for the density of states, spin-polarised): 4.9 min on 16 vCPUs (AMD EPYC)."]}}